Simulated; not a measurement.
{"formula": "HfNiZn2", "space_group": "Cmcm", "property": "Bader charges", "method": {"name": "r²SCAN, with Bader's analysis of the density", "program": "our DFT code", "known_error": "In our tests on over 100 crystals, our DFT code's and VASP's mean charges of an element differed by 0.01 e in the median, and by about 0.3 e at most, in perchlorates, where our DFT code's match a calculation with all the electrons."}, "notes": ["Sites are numbered by element in the order of the structure's list, and are given only where an element's atoms differ by 0.05 e or more.", "A Bader charge is not an oxidation state: in a salt it's usually smaller, and in an alloy it also counts how the atoms share the space.", "Our own script averages the atoms' charges, and gives any maximum of the density on a bond between two like atoms of a non-metal or metalloid to those atoms.", "Electrons between the atoms, as in an electride, count as an atom's unless the density has a maximum there.", "The values leave out spin–orbit coupling."], "values": {"mean_charges_e": {"Hf": 1.56, "Ni": -1.0, "Zn": -0.28}, "charges_of_unlike_sites_e": {"Zn1": -0.51, "Zn2": -0.06}, "mean_basin_volumes_Å3": {"Hf": 14.4, "Ni": 15.4, "Zn": 15.0}}, "structure": {"cell": {"a": 3.106, "b": 19.103, "c": 4.04}, "sites": [["Hf", "4c", 0, 0.1104, 0.25], ["Ni", "4c", 0, 0.3426, 0.25], ["Zn", "4c", 0, 0.4676, 0.25], ["Zn", "4c", 0, 0.7403, 0.25]], "relaxed_in": "r²SCAN", "starting_structure": "a calculated one from the Alexandria database"}, "ground_state": {"method": "r²SCAN", "program": "our DFT code", "energy_above_hull_meV_per_atom": 64, "magnetic_order": "none"}, "run_times": {"this_property": ["Our DFT code, r²SCAN single point with Bader charges (8 atoms, 800 k-points): 86 s on 4 vCPUs (Intel Xeon)."]}}